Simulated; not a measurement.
{"step": "H2* + Cl* → HCl* + H*", "face": "HfSi(210)", "about": "Part of a network of reactions for the thermal atomic layer deposition of HfSi on itself. The slab was cut from the crystal at rev-vdW-DF2's lattice (a = 6.878, b = 3.778, c = 5.234 Å), and is 6.0 Å thick, with its lowest 42% of atoms held and Si outermost. In rev-vdW-DF2 it had the lowest surface energy of 39 endings of 9 low-index faces that aren't polar, each in its smallest cell, at chemical potentials midway between those of the film's equilibria with its two neighbouring solids. In rev-vdW-DF2's tests of this slab with Cl, CO and an adatom, a finer k-mesh than the energies' moved an energy of adsorption by up to 0.004 eV (0.2%), a wider cell (where the site was the same) by 0.009 eV (0.5%), and more held layers by 0.07 eV (4.1%), where the percentages are of those energies' mean size.", "method": "Plane-wave PAW DFT in our DFT code. rev-vdW-DF2 made the structures and vibrations, from starts that learned potentials proposed, and r²SCAN+rVV10, optB88-vdW and RPBE are single points on those structures. optB88-vdW is close kin to rev-vdW-DF2, so their agreement shows little, and RPBE has no dispersion, so it binds large fragments too weakly. A star marks what is adsorbed. Each fragment is alone in its cell on a clean face, where a film that grows is crowded and rough. Energies are electronic, with no zero-point energy unless they say so. The slab is Hf24Si24, with its lowest 20 atoms held, in a cell of 1.07 nm² by 22.5 Å, with a dipole correction. Its k-mesh is 2×2 shifted for structures and 3×3 for energies, which are extrapolated from a Gaussian smearing of 0.2 eV. Each energy had a search for lower electronic states. rev-vdW-DF2's also tested for a magnet, and the other methods have spin only where it found one. Wavenumbers are with the slab held still, so by the reduced mass the stretch of a bond to one of its atoms is too low, by up to about half where that atom is much the lighter. Reactants and products are each at their lowest found, and apart, from runs that aren't among those timed here. For a metal complex that any cycle doses, a whole silane, H2, O2, O3 and N2O, that is only among the forms in which it lands from the gas. Atoms count as bonded within 1.22 times the sum of their covalent radii plus 0.1 Å, and hollows of different stacking aren't told apart.", "search": "The learned potential PET-MAD began 36 scans and 80 guesses with the bonds half made, and refined the lowest, which it also tried at 24 other places. Another learned potential climbed from 32 copies of the lowest tops. DFT tried 2 of the lowest paths, and a lower one may exist. Moves between sites and conformers are taken to be faster than the step. One calculator jumped between all these structures, which is the likely cause of any warning on its trajectory's energy.", "known_errors": ["Against 15 barriers of small molecules on Ru, Rh, Ir and NiAl, derived from measurements (three are those of functionals that match molecular beams, one of them RPBE), the mean absolute error was 0.41 eV (46% of the mean size) in rev-vdW-DF2, 0.50 (55%) in r²SCAN+rVV10, 0.35 (39%) in optB88-vdW and 0.16 (18%) in RPBE. On average rev-vdW-DF2 put the 7 from the gas 0.56 eV (77%) too low, the 5 splittings on the surface 0.29 eV (31%) too low and the 3 recombinations 0.28 eV (22%) too high. In rev-vdW-DF2, 29 differences between them of over 0.2 eV (0.87 on average) were 58% off, and 86% had the right sign. So rev-vdW-DF2 missed our pass mark (0.2 eV and 25%, with differences under 50% off and 85% right in sign). RPBE met it. Trends between faces are barely tested. No measured case had a halogen, a precursor or a large ligand, or was on Mo or a silicide.", "A random 162 steps were searched again on PET-MAD alone, about three times as hard and from another seed. In rev-vdW-DF2 its top was over 0.1 eV lower (about 14% of a typical barrier) in 24, and that much higher in 11. Only 10 of the lower ones were converged saddles that lead to the products, and those were at most 0.5 eV lower.", "As a test of the program alone, VASP made r²SCAN+rVV10 single points on the same structures for 1099 steps of smaller fragments without spin. Its barriers differed from our DFT code's by a mean 0.004 eV (0.6% of their mean size), and by at most 0.03."], "outcome": "The top is a saddle that was converged on DFT's forces, with a negative curvature along its mode. DFT relaxations from its two sides gave the structures before and after it. Those could stop at 0.05 eV/Å, so either may be a shelf and no true minimum.", "top_above_the_reactants_eV": {"rev-vdW-DF2": 1.49, "r²SCAN+rVV10": 1.54, "optB88-vdW": 1.58, "RPBE": 1.55, "range": "0.09 eV, 6% of their mean size (0.09 eV without RPBE)"}, "rates": {"about": "By transition-state theory, at kT/h over the highest in free energy of the top and the two sides, with no tunnelling, diffusion or count of equivalent paths. Where two fragments meet, a constant is per site, and is to be multiplied by both coverages. The adsorbate's atoms vibrate harmonically on a rigid slab, with imaginary modes and those under 50 cm⁻¹ raised to that, which understates the entropy of what is loosely bound.", "°C": [200, 300, 400], "forward": {"rev-vdW-DF2_zero_point_change_to_the_top_eV": -0.06, "rev-vdW-DF2_prefactor_over_the_top_at_300_°C_per_s": "4.7e+12", "log10_rate_constant_per_s": {"rev-vdW-DF2": [-2.6, 0.1, 1.9], "r²SCAN+rVV10": [-3.1, -0.3, 1.6], "optB88-vdW": [-3.6, -0.7, 1.3], "RPBE": [-3.3, -0.5, 1.5], "range": [1.0, 0.8, 0.6], "range_without_RPBE": [1.0, 0.8, 0.6]}}}, "in_rev-vdW-DF2": {"apart": {"H2*": "H to 1 Hf (×2)", "Cl*": "Cl to 1 Hf", "H*": "H to 2 Hf"}, "along_the_path": {"before": {"eV_against_the_top_on_the_structures_mesh": -1.02, "parting_H1–H2_Å": 0.79, "forming_H1–Cl3_Å": 2.68, "bonded": "H to 1 Hf (×2); Cl to 2 Hf"}, "top": {"eV_against_the_top_on_the_structures_mesh": 0.0, "parting_H1–H2_Å": 1.56, "forming_H1–Cl3_Å": 1.34, "bonded": "H to 2 Hf; Cl to 1 Hf"}, "after": {"eV_against_the_top_on_the_structures_mesh": -0.08, "parting_H1–H2_Å": 2.64, "forming_H1–Cl3_Å": 1.31, "bonded": "H to 2 Hf; Cl to 1 Hf"}}, "at_the_top": {"bonds_to_the_slab_Å": {"H2–Hf(s)": [1.99, 2.02], "Cl3–Hf(s)": [2.81]}, "own_bonds_Å": {"H1–Cl3": 1.34}, "bader_charge_e": -0.58, "bader_charges_e": {"H1": 0.31, "H2": -0.53, "Cl3": -0.36}, "work_function_eV": {"clean": 4.4, "with_it": 4.25}, "d_band_centre_of_the_bonded_atoms_when_clean_eV": 1.42, "largest_move_of_a_slab_atom_Å": 0.19, "wavenumbers_cm-1": "206i 48 86 152 343 437 912 1388 2277", "structure_Å": "H1 0.00 0.00 2.01; H2 0.08 0.65 0.59; Cl3 -0.22 -1.22 2.51; Hf(s) 0.52 1.96 -0.85; Hf(s) -0.09 -1.16 -0.30"}}, "notes": ["HCl* has no energy, as it relaxed to Cl* + H*."], "doubts": ["Some of these results are doubtful; see the notes after them."], "notes_on_the_results": {"doubts": ["No minimum was found for HCl on this face, so the barrier leaves out the products. With HCl as a gas they lie 1.91 eV above the reactants in rev-vdW-DF2, and 0.41 eV above this top, so freeing it takes at least that much more."]}, "run_times": ["a search for a fragment's poses with the learned potential PET-MAD (50 atoms): 146 s on 16 vCPUs (AMD EPYC).", "a search for a step's saddles with the learned potential PET-MAD (51 atoms): 998 s on 16 vCPUs (Intel Xeon).", "rev-vdW-DF2 search for a saddle and its ends in our DFT code, with the learned potential PET-MAD choosing the steps, 2 runs (51 atoms): 646 to 5,570 s each on 16 vCPUs (Intel Xeon).", "rev-vdW-DF2 relaxation of a slab in our DFT code (48 atoms): 69 s on 16 vCPUs (Intel Xeon).", "rev-vdW-DF2 single point on a slab in our DFT code, with a search for lower electronic states, 3 runs (48 to 51 atoms): 25 to 338 s each on 16 vCPUs (Intel Xeon).", "r²SCAN+rVV10 single point on a slab in our DFT code, with a search for lower electronic states, 2 runs (48 to 51 atoms): 85 to 90 s each on 16 vCPUs (AMD EPYC).", "optB88-vdW single point on a slab in our DFT code, with a search for lower electronic states, 2 runs (48 to 51 atoms): 46 to 50 s each on 16 vCPUs (AMD EPYC, Intel Xeon).", "RPBE single point on a slab in our DFT code, with a search for lower electronic states, 2 runs (48 to 51 atoms): 24 to 99 s each on 16 vCPUs (AMD EPYC, Intel Xeon).", "searches for saddles and their ends with a learned potential, and not DFT (51 atoms): 20 s on one shared H100.", "rev-vdW-DF2 force constants of an adsorbate by finite differences in our DFT code (51 atoms): 258 s on 16 vCPUs (AMD EPYC)."]}